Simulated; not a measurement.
{"formula": "CrMoS4", "space_group": "P-6m2", "property": "plasma frequency and Fermi velocity", "method": {"name": "r²SCAN+rVV10", "program": "The DFT code and BoltzTraP2 26.3.1", "known_error": "In our tests on 28 metals, its plasma frequencies missed the measured ones by 13% in the median and were mostly too high, most of all in the magnets Fe and FeSn, at 1.7 and 2.6 times the measured."}, "notes": ["BoltzTraP2 interpolated the bands from 245 irreducible k-points. The sums over the Fermi surface are at 300 K, without spin–orbit coupling. The plasma frequency is Drude's, unscreened. All electrons are taken to have one mean free path λ, which isn't calculated. Correlations that make electrons heavier are left out.", "These are the figures of the magnetic order that is given, and can change much with that order.", "The remaining notes are on the crystal's structure and ground state.", "r²SCAN+rVV10 can give a metal moments that are too large, or that the real one lacks, and can choose the wrong order."], "caution": "Some of these results are doubtful; see the notes after them.", "values": {"plasma_frequency_eV": 0.27, "rms_fermi_velocity_1e5_m_per_s": 1.06, "resistivity_times_mean_free_path_1e-16_ohm_m2": 844, "lowest_plasma_frequency_eV": 0.26, "highest_plasma_frequency_eV": 0.3, "resistivity_times_mean_free_path_along_best_axis_1e-16_ohm_m2": 838, "resistivity_times_mean_free_path_along_worst_axis_1e-16_ohm_m2": 855}, "structure": {"cell": {"a": 3.154, "c": 12.312}, "sites": [["Cr", "1a", 0, 0, 0], ["Mo", "1b", 0, 0, 0.5], ["S", "2h", "1/3", "2/3", 0.1173], ["S", "2i", "2/3", "1/3", 0.3732]], "relaxed_in": "r²SCAN+rVV10", "starting_structure": "a calculated one from the Open Quantum Materials Database"}, "ground_state": {"method": "r²SCAN+rVV10", "program": "dft", "energy_above_hull_meV_per_atom": 95, "magnetic_order": "antiferromagnetic"}, "notes_on_the_results": {"notes": ["The plasma frequency is 0.26 eV in the ab plane and 0.30 along c, with a root mean square of 0.27. On their own k-mesh, these sums have 0.044 states per eV and atom at the Fermi level.", "The resistivity times λ is 838 × 10⁻¹⁶ Ω m² in the ab plane and 855 along c, with a harmonic mean of 844.", "In this method it has few carriers, whose number rests on a slight overlap of the bands, so these figures are only rough.", "The remaining notes are on the crystal's structure and ground state.", "A non-collinear magnetic order, of which none was calculated, is likely to be lower.", "The ground state's bands, in r²SCAN+rVV10, touch or overlap only slightly, and that functional can close a real gap."]}, "run_times": {"this_property": ["r²SCAN+rVV10 single point with band energies, 5 runs (24 atoms, 256 k-points, spin-polarised): from 82 s (bands at 42 k-points) to 3.8 min (bands at 320 k-points) on 16 vCPUs (AMD EPYC), summing to 14 min.", "BoltzTraP2, band interpolation and Boltzmann transport, 3 runs (24 atoms, 8 bands): from 2 s (42 irreducible k-points) to 2 s (245 irreducible k-points) on 4 vCPUs (Intel Xeon), summing to 6 s.", "Together these used 3.8 vCPU-hours."]}}